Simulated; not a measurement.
{"formula": "Li2NpPuS4", "space_group": "P2/m", "property": "magnetic ordering temperature, exchange couplings and magnons", "method": {"name": "r²SCAN linear response, with a classical Monte Carlo", "program": "The DFT code and UppASD 6.0.2", "known_error": "Our tests had too few crystals with such spins to give its error."}, "notes": ["These values belong to the calculated collinear order, which may well not be the real one, and another order would have others.", "Because of the f moments of Np and Pu, none of the figures below is given as a value.", "The spins are turned slightly, with all the electrons free to relax, and the energy is mapped on E = −Σ J e·e over pairs of unit vectors, so a positive J favours parallel spins.", "The response is on a k-mesh of 160 points, with 92 empty bands and a smearing of 0.05 eV.", "The Curie–Weiss temperature is much rougher than an ordering temperature, and can have the wrong sign where couplings compete.", "The remaining notes are on the crystal's structure and ground state.", "A partly filled 5f shell has several states in r²SCAN, and a calculation can end in one that is up to 0.1 eV per atom above the lowest, with another gap and another ranking of the magnetic orders.", "The ground state's moments on neptunium and plutonium are the spins alone, without the orbital moments that spin–orbit coupling brings. The real moments on neptunium and plutonium, and their order, may be quite different, or they may vanish.", "r²SCAN puts the filled 5f levels of neptunium and plutonium too high and the empty ones too low, so the real gap may be much wider than r²SCAN's.", "The ground state's two gaps alone don't show whether spin–orbit coupling has inverted the bands.", "With spin–orbit coupling a gap in r²SCAN is usually too narrow, unless the bands are inverted, so it needn't be nearer the real one than the gap without.", "r²SCAN can choose the wrong magnetic order, or give one to a crystal that really has none."], "caution": "Some of these results are doubtful; see the notes after them.", "structure": {"cell": {"a": 6.587, "b": 4.038, "c": 6.946, "beta": 110.6}, "sites": [["Li", "1a", 0, 0, 0], ["Li", "1f", 0, 0.5, 0.5], ["Np", "1e", 0.5, 0.5, 0], ["Pu", "1g", 0.5, 0, 0.5], ["S", "2m", 0.2465, 0, 0.7484], ["S", "2n", 0.2472, 0.5, 0.2492]], "relaxed_in": "r²SCAN", "starting_structure": "a calculated one from the Alexandria database"}, "values": {"curie_temperature_K": null}, "ground_state": {"method": "r²SCAN", "program": "dft", "energy_above_hull_meV_per_atom": 17, "magnetic_order": "ferromagnetic", "kind_of_order_is_decided_in_this_method": false}, "notes_on_the_results": {"notes": ["In this calculation it is an insulator, with a gap of 0.21 eV. That is judged on a k-mesh, between whose points so narrow a gap may close. Its spins are Np 3.94 and Pu 5.07 μB, with what they induce around them. Spin–orbit coupling is left out, and the functional describes the f moments of Np and Pu badly, so what follows may be far from the truth.", "The chief couplings in meV, each with the first atom's number of such neighbours: Np–Pu +9.7 (4 at 4.02 Å), −0.23 (4 at 6.98 Å), +0.11 (4 at 8.72 Å); Np–Np +1.6 (2 at 4.04 Å); Pu–Pu −0.29 (2 at 4.04 Å).", "All of one atom's couplings add up to: Np +42.6, Pu +39.1 meV. The model fades them out between 7 and 14 Å, and each sum is of the faded ones, though the chief couplings are given whole.", "In the model this order is stable against every small turn, so no spiral, canting or other order lies lower.", "In a classical Monte Carlo (UppASD) it orders at 89 K, against 158 K in mean field. The Curie–Weiss temperature is +152 K for these classical spins.", "Magnons, by UppASD's linear spin-wave theory without anisotropy: their band is 35 meV wide, and the stiffness D of ħω = Dq² is 31 meV Å², the geometric mean of three principal values that run from 7.8 to 120. That is an exchange stiffness A of 0.66 pJ/m.", "With the same couplings, quantum spins that all had one S would have mean-field and Curie–Weiss temperatures (S + 1)/S times as large as these classical ones. But the model's moments differ in size, and if the real spins do too, no such factor holds.", "The remaining notes are on the crystal's structure and ground state.", "The magnetic order is undecided, since the states that were compared may fill their orbitals differently.", "The gap depends on the magnetic order: on the k-points of the final runs in r²SCAN, an order with opposed spins at +12.8 meV per Np or Pu atom has a gap about 0.5 eV wider than the given order's.", "An earlier run with moments ended about 29 meV per atom below the ground state that is given, in a state of the electrons that the final runs didn't find again. So the crystal's energy is probably too high by about that, and the differences between its magnetic orders are in doubt."]}, "run_times": {"this_property": ["r²SCAN single point (8 atoms, 96 k-points, spin-polarised, light settings): 81 s on 4 vCPUs (Intel Xeon).", "r²SCAN single point with exchange couplings (8 atoms, 160 k-points, spin-polarised): 1.8 min on 16 vCPUs (AMD EPYC).", "UppASD, classical Heisenberg Monte Carlo temperature scan with the model's ground state and spin waves (2 spins and 138 couplings per cell, supercells of some thousands of spins): 18 s on 16 vCPUs (Intel Xeon).", "Together these used 39 vCPU-minutes."]}}